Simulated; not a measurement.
{"series": "Ions by the loss of I from GaHₙI, in the gas", "what_changes": "the number of H ligands, n", "about": "These values are gathered from the members' own records, and the series may have further members that aren't given here. A pair of members is compared in the methods that have both. The methods disagree on it if two put it in opposite orders, each by more than any stated margin, and it's otherwise too close to tell if one is within that margin. Signs are counted likewise. A percentage is null where the mean size is within the margin. Agreement between methods doesn't show that they're right.", "quantities": [{"quantity": "the threshold at 0 K of dissociative attachment, with the electron on what is lost, in eV", "methods_and_checks": ["A threshold is the least energy that an electron has to bring for the parts at rest, with no barrier or resonance calculated, and a negative one means that the step gives out energy. Single points in PySCF, in a triple-zeta basis with diffuse functions (quadruple zeta for CCSD(T)), on ωB97X-D3(BJ) structures, with a shared spin–orbit shift and, unless the value is vertical, zero-point energy. A member may never have been made. Each ion has the lowest form that any start reached. Other isomers weren't searched for, and may lie lower. Thresholds of attachment aren't checked against measurements."], "members": [{"member": "e⁻ + GaI → Ga + I⁻", "ωB97M-V": 0.42, "PBE0-D3(BJ)": 0.52, "r²SCAN-D4": 0.51, "B2GP-PLYP-D3(BJ)": 0.6, "CCSD(T)": 0.43}, {"member": "e⁻ + GaHI → GaH + I⁻", "ωB97M-V": -1.35, "PBE0-D3(BJ)": -1.1, "r²SCAN-D4": -1.01, "B2GP-PLYP-D3(BJ)": -1.13, "CCSD(T)": -1.34}, {"member": "e⁻ + GaH2I → GaH2 + I⁻", "ωB97M-V": 0.27, "PBE0-D3(BJ)": 0.32, "r²SCAN-D4": 0.27, "B2GP-PLYP-D3(BJ)": 0.4, "CCSD(T)": 0.31}], "agreement": {"margin": 0.05, "all methods": {"on_each_member's_sign": {"agree": 3, "disagree": 0}, "on_each_pair's_order": {"agree": 3, "disagree": 0}}, "PBE0-D3(BJ) against ωB97M-V": {"on_each_member's_sign": {"agree": 3, "disagree": 0}, "on_each_pair's_order": {"agree": 3, "disagree": 0}, "mean_difference": 0.133, "mean_absolute_difference_as_percent_of_the_mean_size": 19.6, "mean_absolute_difference_in_changes_between_members_as_percent_of_their_mean_size": 11.3}, "r²SCAN-D4 against ωB97M-V": {"on_each_member's_sign": {"agree": 3, "disagree": 0}, "on_each_pair's_order": {"agree": 3, "disagree": 0}, "mean_difference": 0.143, "mean_absolute_difference_as_percent_of_the_mean_size": 21.1, "mean_absolute_difference_in_changes_between_members_as_percent_of_their_mean_size": 19.2}, "B2GP-PLYP-D3(BJ) against ωB97M-V": {"on_each_member's_sign": {"agree": 3, "disagree": 0}, "on_each_pair's_order": {"agree": 3, "disagree": 0}, "mean_difference": 0.177, "mean_absolute_difference_as_percent_of_the_mean_size": 26.0, "mean_absolute_difference_in_changes_between_members_as_percent_of_their_mean_size": 5.1}, "CCSD(T) against ωB97M-V": {"on_each_member's_sign": {"agree": 3, "disagree": 0}, "on_each_pair's_order": {"agree": 3, "disagree": 0}, "mean_difference": 0.02, "mean_absolute_difference_as_percent_of_the_mean_size": 2.9, "mean_absolute_difference_in_changes_between_members_as_percent_of_their_mean_size": 1.7}}}, {"quantity": "the threshold at 0 K of dissociative ionisation, in eV", "methods_and_checks": ["A threshold is the least energy that an electron has to bring for the parts at rest, with no barrier or resonance calculated, and a negative one means that the step gives out energy. Single points in PySCF, in a triple-zeta basis with diffuse functions (quadruple zeta for CCSD(T)), on ωB97X-D3(BJ) structures, with a shared spin–orbit shift and, unless the value is vertical, zero-point energy. A member may never have been made. Each ion has the lowest form that any start reached. Other isomers weren't searched for, and may lie lower. The check that follows covers only the members that are marked as within it. On 16 measured thresholds of dissociative ionisation (of halomethanes, three hydrides and three carbonyls), ωB97M-V is off by a mean of 0.25 eV (2.1%), which passes the limit of 3% that was set beforehand, as do its trends."], "members": [{"member": "e⁻ + GaI → Ga⁺ + I + 2 e⁻", "ωB97M-V": 9.26, "PBE0-D3(BJ)": 9.53, "r²SCAN-D4": 9.68, "B2GP-PLYP-D3(BJ)": 9.46, "CCSD(T)": 9.35}, {"member": "e⁻ + GaHI → GaH⁺ + I + 2 e⁻", "ωB97M-V": 10.02, "PBE0-D3(BJ)": 10.22, "r²SCAN-D4": 10.33, "B2GP-PLYP-D3(BJ)": 10.14, "CCSD(T)": 10.1}, {"member": "e⁻ + GaH2I → GaH2⁺ + I + 2 e⁻", "ωB97M-V": 10.15, "PBE0-D3(BJ)": 10.33, "r²SCAN-D4": 10.44, "B2GP-PLYP-D3(BJ)": 10.27, "CCSD(T)": 10.25}], "agreement": {"margin": 0.05, "all methods": {"on_each_member's_sign": {"agree": 3, "disagree": 0}, "on_each_pair's_order": {"agree": 3, "disagree": 0}}, "PBE0-D3(BJ) against ωB97M-V": {"on_each_member's_sign": {"agree": 3, "disagree": 0}, "on_each_pair's_order": {"agree": 3, "disagree": 0}, "mean_difference": 0.217, "mean_absolute_difference_as_percent_of_the_mean_size": 2.2, "mean_absolute_difference_in_changes_between_members_as_percent_of_their_mean_size": 10.1}, "r²SCAN-D4 against ωB97M-V": {"on_each_member's_sign": {"agree": 3, "disagree": 0}, "on_each_pair's_order": {"agree": 3, "disagree": 0}, "mean_difference": 0.34, "mean_absolute_difference_as_percent_of_the_mean_size": 3.5, "mean_absolute_difference_in_changes_between_members_as_percent_of_their_mean_size": 14.6}, "B2GP-PLYP-D3(BJ) against ωB97M-V": {"on_each_member's_sign": {"agree": 3, "disagree": 0}, "on_each_pair's_order": {"agree": 3, "disagree": 0}, "mean_difference": 0.147, "mean_absolute_difference_as_percent_of_the_mean_size": 1.5, "mean_absolute_difference_in_changes_between_members_as_percent_of_their_mean_size": 9.0}, "CCSD(T) against ωB97M-V": {"on_each_member's_sign": {"agree": 3, "disagree": 0}, "on_each_pair's_order": {"agree": 3, "disagree": 0}, "mean_difference": 0.09, "mean_absolute_difference_as_percent_of_the_mean_size": 0.9, "mean_absolute_difference_in_changes_between_members_as_percent_of_their_mean_size": 2.2}}}, {"quantity": "the threshold at 0 K of dissociative attachment, with the electron on what remains, in eV", "methods_and_checks": ["A threshold is the least energy that an electron has to bring for the parts at rest, with no barrier or resonance calculated, and a negative one means that the step gives out energy. Single points in PySCF, in a triple-zeta basis with diffuse functions (quadruple zeta for CCSD(T)), on ωB97X-D3(BJ) structures, with a shared spin–orbit shift and, unless the value is vertical, zero-point energy. A member may never have been made. Each ion has the lowest form that any start reached. Other isomers weren't searched for, and may lie lower. Thresholds of attachment aren't checked against measurements."], "members": [{"member": "e⁻ + GaI → Ga⁻ + I", "note": "One determinant may give only part of the spin–orbit lowering of the free Ga⁻, so thresholds that produce it may be too high.", "ωB97M-V": 3.17, "PBE0-D3(BJ)": 3.16, "r²SCAN-D4": 3.09, "B2GP-PLYP-D3(BJ)": 3.34, "CCSD(T)": 3.12}, {"member": "e⁻ + GaHI → GaH⁻ + I", "ωB97M-V": 1.52, "PBE0-D3(BJ)": 1.66, "r²SCAN-D4": 1.69, "B2GP-PLYP-D3(BJ)": 1.72, "CCSD(T)": 1.49}, {"member": "e⁻ + GaH2I → GaH2⁻ + I", "ωB97M-V": 2.01, "PBE0-D3(BJ)": 2.17, "r²SCAN-D4": 2.17, "B2GP-PLYP-D3(BJ)": 2.24, "CCSD(T)": 2.06}], "agreement": {"margin": 0.05, "all methods": {"on_each_member's_sign": {"agree": 3, "disagree": 0}, "on_each_pair's_order": {"agree": 3, "disagree": 0}}, "PBE0-D3(BJ) against ωB97M-V": {"on_each_member's_sign": {"agree": 3, "disagree": 0}, "on_each_pair's_order": {"agree": 3, "disagree": 0}, "mean_difference": 0.0967, "mean_absolute_difference_as_percent_of_the_mean_size": 4.6, "mean_absolute_difference_in_changes_between_members_as_percent_of_their_mean_size": 10.3}, "r²SCAN-D4 against ωB97M-V": {"on_each_member's_sign": {"agree": 3, "disagree": 0}, "on_each_pair's_order": {"agree": 3, "disagree": 0}, "mean_difference": 0.0833, "mean_absolute_difference_as_percent_of_the_mean_size": 6.1, "mean_absolute_difference_in_changes_between_members_as_percent_of_their_mean_size": 15.2}, "B2GP-PLYP-D3(BJ) against ωB97M-V": {"on_each_member's_sign": {"agree": 3, "disagree": 0}, "on_each_pair's_order": {"agree": 3, "disagree": 0}, "mean_difference": 0.2, "mean_absolute_difference_as_percent_of_the_mean_size": 9.0, "mean_absolute_difference_in_changes_between_members_as_percent_of_their_mean_size": 3.6}, "CCSD(T) against ωB97M-V": {"on_each_member's_sign": {"agree": 3, "disagree": 0}, "on_each_pair's_order": {"agree": 3, "disagree": 0}, "mean_difference": -0.01, "mean_absolute_difference_as_percent_of_the_mean_size": 1.9, "mean_absolute_difference_in_changes_between_members_as_percent_of_their_mean_size": 6.1}}}]}